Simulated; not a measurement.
{"formula": "CrCl3", "space_group": "C2/m", "property": "the gap and the moments in a hybrid functional", "method": {"name": "a hybrid functional, starting from the crystal as relaxed in r²SCAN+U+rVV10 (U = 1 eV on Cr)", "program": "dft", "settings": {"hybrid": "PBE0"}, "run_in": "PBE0", "as_run": ["The DFT code calculated the crystal as relaxed in r²SCAN+U+rVV10, with no atom moved and in its magnetic order, in PBE0, which has 25% exact exchange at every range, with the rest of exchange and correlation from PBE."], "in_general": "Bands and any moments are made self-consistent in the hybrid from the ground state's magnetic order, with atoms held and without spin–orbit coupling. The less a crystal screens, the more exact exchange it needs. In our tests against 125 nonmagnetic solids' measured gaps, HSE06 was mostly nearer where PBE0 gave under 5 eV, which averaged 0.5 too wide. PBE0 was nearer above. Beyond 6.5 eV both fell short. The DFT code gives the levels and the moments, and our own scripts find the band edges among them.", "caveats": ["An early structure has it in P3₂12. This is the accepted one at room temperature, in C2/m."]}, "values": {"band_gap_by_PBE0_in_eV": 4.64}, "structure": {"cell": {"a": 5.976, "b": 10.345, "c": 6.086, "beta": 108.55}, "sites": [["Cr", "4g", 0, 0.1666, 0], ["Cl", "4i", 0.2211, 0, 0.2331], ["Cl", "8j", 0.251, 0.3236, 0.2307]], "relaxed_in": "r²SCAN+U+rVV10 (U = 1 eV on Cr)", "starting_structure": "a calculated one from the Materials Project"}, "notes_on_the_results": {"notes": ["The DFT code calculated the crystal as relaxed in r²SCAN+U+rVV10, with no atom moved and in its magnetic order, in PBE0, which has 25% exact exchange at every range, with the rest of exchange and correlation from PBE.", "Band gap (PBE0): 4.64 eV, indirect, from the zone-boundary point k = (0, 1, 0) to a point near k = (0.14, 1, 0.36). Both edges belong to the majority spin. The least direct gap within one spin is 4.70 eV, at the zone-boundary point k = (0, 1, 0). r²SCAN+U+rVV10's own gap is 2.58 eV, and its least direct gap within one spin is 2.66 eV. Here k is in the reciprocal axes of the conventional cell.", "Moments in PBE0: Cr 2.76 (2.74 before) μB, with a net moment of 3.00 μB per formula unit."]}, "run_times": {"this_calculation": ["PBE0 single point with band energies (8 atoms, 36 k-points, bands at 7 k-points, spin-polarised): 63 s on 16 vCPUs (AMD EPYC)."]}}